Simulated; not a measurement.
{"formula": "Tl2Mn3F8", "space_group": "C2/m", "property": "band gap", "method": {"name": "HSE06, without phonons or spin–orbit coupling, but for the values that name the coupling", "program": "dft", "known_error": "In our tests on 44 magnetic insulators of 3d metals, HSE06 missed the measured gap, mostly an edge of absorption, by 0.7 eV on average, and was usually too wide."}, "notes": ["The least direct gap is taken within one spin.", "Excitations within a partly filled d shell can absorb light far below this gap.", "That is with the moments along c, and is only an estimate, since a magnet's band edges may be other states in the two methods.", "Coordinates of k are in the reciprocal axes of the conventional cell.", "The remaining notes are on the crystal's structure and ground state.", "r²SCAN+U can choose the wrong magnetic order, or give one to a crystal that really has none."], "caution": "The crystal's structure or ground state is in some doubt; see the notes after the results.", "values": {"band_gap_eV": 4.24, "gap_type": "indirect", "valence_top_at": "zone-boundary point k = (0, 0, 0.5)", "conduction_bottom_at": "zone-boundary point k = (1, 0, 0)", "least_direct_gap_eV": 4.38, "least_direct_gap_at": "zone-boundary point k = (0.5, 0.5, −0.5)", "band_gap_with_spin_orbit_eV": 4.13, "sizes_of_the_largest_moments_within_atomic_spheres_μB": {"Mn": 4.26}}, "structure": {"cell": {"a": 13.099, "b": 6.594, "c": 5.639, "beta": 109.36}, "sites": [["Tl", "4i", 0.2855, 0, 0.8342], ["Mn", "2a", 0, 0, 0], ["Mn", "4h", 0, 0.2573, 0.5], ["F", "4i", 0.0853, 0, 0.4006], ["F", "4i", 0.4023, 0, 0.537], ["F", "8j", 0.0886, 0.2224, 0.884]], "relaxed_in": "r²SCAN+U (U = 1.7 eV on Mn)", "starting_structure": "a calculated one from the Alexandria database"}, "ground_state": {"method": "r²SCAN+U", "program": "dft", "energy_above_hull_meV_per_atom": 56, "band_gap_eV": 3.12, "band_gap_with_spin_orbit_eV": 3.01, "magnetic_order": "ferromagnetic", "kind_of_order_is_decided_in_this_method": false}, "notes_on_the_results": {"notes": ["Both edges belong to the majority spin.", "The gap with spin–orbit coupling is HSE06's, less the 0.11 eV that the coupling takes from the gap in r²SCAN+U on this structure.", "The remaining notes are on the crystal's structure and ground state.", "The magnetic order is undecided, since the lowest states are too close to rank with confidence.", "The gap depends on the order: in r²SCAN+U and on the same k-points, another state, with opposed spins and no net moment, has a gap that is 0.13 eV wider."]}, "run_times": {"this_property": ["HSE06 single point with band energies (13 atoms, 30 k-points, bands at 6 k-points, spin-polarised): 34 s on 16 vCPUs (AMD EPYC)."]}}